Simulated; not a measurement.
{"formula": "BaP10", "space_group": "Cmc2_1", "property": "doping limits", "method": {"name": "r²SCAN supercells of the charged native defects, at one k-point, corrected for their size, and set against HSE06's band edges", "program": "VASP 6.6.1, with our DFT code for the band edges and the permittivity, and pydefect 0.10.1 for the correction", "known_error": "Where two crystals' limits differed by 0.75 eV or more, the one with the lower value had reached the higher measured carrier density in 26 of 26 p-type pairs, mostly against three oxides, and 36 of 47 n-type ones, and in wide gaps the limits can be too hopeful by 0.7 eV or more."}, "notes": ["A limit is the Fermi level at which the first of these native defects costs nothing, and says nothing of whether a dopant dissolves or is shallow.", "The remaining notes are on the crystal's structure and ground state.", "The gap in r²SCAN is typically 20 to 30% too narrow, by our tests."], "structure": {"cell": {"a": 6.485, "b": 12.864, "c": 12.119}, "sites": [["Ba", "4a", 0, 0.1868, 0], ["P", "4a", 0, 0.0682, 0.4482], ["P", "4a", 0, 0.0907, 0.726], ["P", "4a", 0, 0.1879, 0.5779], ["P", "4a", 0, 0.3901, 0.4005], ["P", "4a", 0, 0.4087, 0.2234], ["P", "4a", 0, 0.4471, 0.9404], ["P", "8b", 0.2453, 0.3746, 0.8409], ["P", "8b", 0.2496, 0.0228, 0.1906]], "relaxed_in": "r²SCAN", "starting_structure": "a calculated one from the Materials Project"}, "values": {"host_band_gap_eV": 1.95, "p_type_limit_above_valence_band_eV": null, "n_type_limit_below_conduction_band_eV": -0.08, "growth_for_these_limits": "the best for each doping"}, "ground_state": {"method": "r²SCAN", "program": "our DFT code", "energy_above_hull_meV_per_atom": 0, "magnetic_order": "none"}, "notes_on_the_results": {"notes": ["The limits are from vacancies of Ba and P; interstitial Ba and P; the antisites Ba on P and P on Ba. Of the sites of P, only three were calculated. Net charges are in brackets, with any spin. The elements' usual charges are no guide here, so each is taken with its electrons paired at growing charges of both signs, up to one that is too great for it, and beyond 4 only as far as its ions' full charges lead. One that involves only Ba keeps its usual charge, though. Unpaired electrons are tried where one of those states has a level for them. A listed state needn't be the defect's stable one anywhere in the gap, and at a high charge may include carriers that the host traps beside it. A defect that rebuilds its bonds in a way that wasn't calculated may cost less, which would make a limit too hopeful. The supercell has 66 atoms, and its images lie 11.7 Å apart. There, at one mean-value k-point, away from Γ, VASP relaxed 105 defect structures with PBEsol, and then, with r²SCAN, each defect's best at each charge that it held. A relaxation stops, often at its first step in the second functional, once it is predicted to gain under 4 meV more in the first or 8 meV in the second, and that gain is counted. One that runs out of steps may have up to 50 meV left. The size correction (after Kumagai and Oba) uses a static permittivity of 10.1 to 14.3 by axis.", "Aligned by the mean electrostatic potential, HSE06's valence-band top lies 0.31 eV below r²SCAN's, and its conduction-band bottom 0.15 eV above r²SCAN's, whose gap is 1.49 eV with the supercell's settings. The chemical potentials are bounded by the crystal's competing phases, calculated in our DFT code with r²SCAN at 0 K. Any lower form of its own formula is ignored.", "p-type limit: not settled, since the whole cell rearranged around one form of Ba on P (5+), which might pin first. The structures that did settle put it at 0.02 eV or more, counted from the valence-band top into the gap. With the Fermi level at that value, the P vacancy (+) and interstitial P (3+) cost nothing. This is with chemical potentials, counted from the elements at 0 K, of −3.70 eV for Ba and −0.01 eV for P.", "In that growth, with the Fermi level at the valence-band top, the formation energies, in the order in which the donors would pin it, are −0.02 eV for the P vacancy (+), −0.06 eV for interstitial P (3+), 0.49 eV for interstitial P (2+, spin 1/2), 0.31 eV for interstitial P (+), 0.99 eV for Ba on P (3+), 1.74 eV for Ba on P (4+, spin 1/2), 2.42 eV for Ba on P (5+), 3.47 eV for Ba on P (6+, spin 1/2), 1.55 eV for P on Ba (2+, spin 1/2), 3.45 eV for the P vacancy (4+, spin 1/2), 1.76 eV for interstitial Ba (2+), 2.88 eV for the P vacancy (3+), 1.11 eV for Ba on P (+), 2.53 eV for the P vacancy (2+, spin 1/2), 1.30 eV for P on Ba (+) and 3.23 eV for interstitial Ba (+, spin 1/2). Where a defect costs more at a greater charge, by these energies it never takes that charge with the Fermi level in the gap. Around the P vacancy (+), one P atom nearby moves 1.3 Å, to lie between two empty sites, and then has 3 P at 2.23 to 2.31 Å.", "n-type limit: −0.08 eV, counted from the conduction-band bottom into the gap, and so inside the band. Only with the Fermi level there would the Ba vacancy (2−) cost nothing. By HSE06's edges that is too near the edge to tell whether n-type doping is hindered. This is in the growth that favours n-type doping most, with chemical potentials, counted from the elements at 0 K, of −3.38 eV for Ba and −0.04 eV for P, in equilibrium with solid Ba₃P₁₄ from the Materials Project.", "In that growth, with the Fermi level at the conduction-band bottom, the formation energies, in the order in which the acceptors would pin it, are 0.16 eV for the Ba vacancy (2−), 0.17 eV for the P vacancy (−), 0.71 eV for the P vacancy (3−), 0.74 eV for the P vacancy (2−, spin 1/2), 1.52 eV for interstitial P (3−), 1.85 eV for P on Ba (3−), 0.71 eV for interstitial P (−), 1.60 eV for interstitial P (2−, spin 1/2), 2.13 eV for P on Ba (2−, spin 1/2), 1.56 eV for Ba on P (−), 1.75 eV for the Ba vacancy (−, spin 1/2) and 1.90 eV for P on Ba (−). Where a defect costs more at a greater charge, by these energies it never takes that charge with the Fermi level in the gap. Around the Ba vacancy (2−), its 12 nearest P (at first 3.34 to 3.93 Å away) move by up to 0.1 Å outwards and 0.2 Å inwards.", "Ba on P (2+) and P on Ba (3+) are left out, since each doesn't hold that charge here, and takes electrons from the valence band or from distant atoms. Ba on P (3−), Ba on P (2−), P on Ba (5−) and P on Ba (4−) are left out, since each doesn't hold that charge here, and gives electrons to the conduction band or to distant atoms. Whether a defect holds a charge was tested only in PBEsol or r²SCAN, so a state that is left out might be held with the Fermi level between r²SCAN's band edge and HSE06's. The n-type limit lies beyond r²SCAN's own band edge, so such a state could pin the Fermi level sooner. A hole or an electron in a wide orbital that is made of a band's own states is taken to move with that band's edge from r²SCAN to HSE06. The formation energies above include that change, which is 0.62 eV for the P vacancy (3+), 0.93 eV for the P vacancy (4+, spin 1/2), 0.31 eV for the P vacancy (2+, spin 1/2), 0.15 eV for interstitial Ba (+, spin 1/2), 0.31 eV for interstitial P (2+, spin 1/2), 0.31 eV for Ba on P (4+, spin 1/2), 0.31 eV for Ba on P (6+, spin 1/2), 0.31 eV for P on Ba (2+, spin 1/2), 0.31 eV for the Ba vacancy (−, spin 1/2) and 0.15 eV for P on Ba (2−, spin 1/2)."]}, "run_times": {"this_property": ["Our DFT code, r²SCAN single point (22 atoms, 24 k-points): 17 s on 4 vCPUs (Intel Xeon 6975P-C).", "Our DFT code, HSE06 single point with band energies (22 atoms, 75 k-points, bands at 5 k-points): 7.6 min on 32 vCPUs (Intel Xeon).", "Our DFT code, r²SCAN single point with band energies (22 atoms, 75 k-points, bands at 4 k-points): 14 s on 4 vCPUs (AMD EPYC 9R45).", "Our DFT code, r²SCAN DFPT Γ-point phonons, permittivity and Born charges with their ground state (22 atoms, 48 k-points, further k-points of its own for the field's response): 2.4 min on 16 vCPUs (AMD EPYC).", "pydefect, finite-size charge corrections, 134 runs: 2 to 3 s each on 4 vCPUs, summing to 4.8 min.", "Its runs, timed or not, include those on the perfect crystal, and any on an element, but not those behind its hull of competing phases."]}}